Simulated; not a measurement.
{"formula": "NbNi4Zn5", "space_group": "P4/mmm", "property": "plasma frequency and Fermi velocity", "method": {"name": "r²SCAN", "program": "The DFT code and BoltzTraP2 26.3.1", "known_error": "In our tests on 28 metals, its plasma frequencies missed the measured ones by 13% in the median and were mostly too high, most of all in the magnets Fe and FeSn, at 1.7 and 2.6 times the measured."}, "notes": ["BoltzTraP2 interpolated the bands from 2686 irreducible k-points. The sums over the Fermi surface are at 300 K, without spin–orbit coupling. The plasma frequency is Drude's, unscreened. All electrons are taken to have one mean free path λ, which isn't calculated. Correlations that make electrons heavier are left out."], "structure": {"cell": {"a": 2.827, "c": 15.545}, "sites": [["Nb", "1a", 0, 0, 0], ["Ni", "2g", 0, 0, 0.2205], ["Ni", "2g", 0, 0, 0.4065], ["Zn", "1d", 0.5, 0.5, 0.5], ["Zn", "2h", 0.5, 0.5, 0.1264], ["Zn", "2h", 0.5, 0.5, 0.3129]], "relaxed_in": "r²SCAN", "starting_structure": "a calculated one from the Alexandria database"}, "values": {"plasma_frequency_eV": 4.35, "rms_fermi_velocity_1e5_m_per_s": 4.11, "resistivity_times_mean_free_path_1e-16_ohm_m2": 12.5, "lowest_plasma_frequency_eV": 3.64, "highest_plasma_frequency_eV": 4.67, "resistivity_times_mean_free_path_along_best_axis_1e-16_ohm_m2": 10.5, "resistivity_times_mean_free_path_along_worst_axis_1e-16_ohm_m2": 20.5}, "ground_state": {"method": "r²SCAN", "program": "dft", "energy_above_hull_meV_per_atom": 42, "magnetic_order": "none", "kind_of_order_is_decided_in_this_method": false}, "notes_on_the_results": {"notes": ["The plasma frequency is 4.67 eV in the ab plane and 3.64 along c, with a root mean square of 4.35. On their own k-mesh, these sums have 0.53 states per eV and atom at the Fermi level.", "The resistivity times λ is 10.5 × 10⁻¹⁶ Ω m² in the ab plane and 20.5 along c, with a harmonic mean of 12.5."]}, "run_times": {"this_property": ["r²SCAN single point with band energies (10 atoms, 392 k-points, bands at 77 k-points): 26 s on 4 vCPUs (AMD EPYC).", "r²SCAN single point with band energies, 9 runs (10 atoms, 392 k-points): from 9 s (bands at 180 k-points) to 28 s (bands at 1,343 k-points) on 16 vCPUs (AMD EPYC), summing to 2.7 min.", "BoltzTraP2, band interpolation and Boltzmann transport, 5 runs (10 atoms, 9 bands): from 8 s (77 irreducible k-points) to 71 s (2,686 irreducible k-points) on 4 vCPUs (AMD EPYC), summing to 2.0 min.", "Together these used 53 vCPU-minutes."]}}